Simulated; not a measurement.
{"step": "Rh(CO)2* → Rh(CO)* + CO*", "face": "Rh(100)", "about": "Part of a network of reactions for the thermal atomic layer deposition of Rh on itself. The slab was cut from the crystal at rev-vdW-DF2's lattice (a = 3.811 Å), and is 7.6 Å thick, with its lowest 60% of atoms held. In rev-vdW-DF2 its surface energy is 14% above that of the lowest face that was tried, (111). In rev-vdW-DF2's tests of this slab with Cl, CO and an adatom, a finer k-mesh than the energies' moved an energy of adsorption by up to 0.01 eV (0.6%), a wider cell (where the site was the same) by 0.007 eV (0.4%), and more held layers by 0.02 eV (1.1%), where the percentages are of those energies' mean size.", "method": "Plane-wave PAW DFT in our DFT code. rev-vdW-DF2 made the structures and vibrations, from starts that learned potentials proposed, and r²SCAN+rVV10, optB88-vdW and RPBE are single points on those structures. optB88-vdW is close kin to rev-vdW-DF2, so their agreement shows little, and RPBE has no dispersion, so it binds large fragments too weakly. A star marks what is adsorbed. Each fragment is alone in its cell on a clean face, where a film that grows is crowded and rough. Energies are electronic, with no zero-point energy unless they say so. The slab is Rh80, with its lowest 48 atoms held, in a cell of 1.16 nm² by 25 Å, with a dipole correction. Its k-mesh is 2×2 shifted for structures and 3×3 for energies, which are extrapolated from a Gaussian smearing of 0.2 eV. Each energy had a search for lower electronic states. rev-vdW-DF2's also tested for a magnet, and the other methods have spin only where it found one. Wavenumbers are with the slab held still, so by the reduced mass the stretch of a bond to one of its atoms is too low, by up to about half where that atom is much the lighter. Reactants and products are each at their lowest found, and apart, from runs that aren't among those timed here. Atoms count as bonded within 1.22 times the sum of their covalent radii plus 0.1 Å, and hollows of different stacking aren't told apart.", "search": "The learned potential PET-MAD began 18 scans and 40 guesses with the bonds half made, and refined the lowest, which it also tried at 24 other places. Another learned potential climbed from 32 copies of the lowest tops. DFT tried 3 of the lowest paths, and a lower one may exist. Moves between sites and conformers are taken to be faster than the step. One calculator jumped between all these structures, which is the likely cause of any warning on its trajectory's energy.", "known_errors": ["Against 15 barriers of small molecules on Ru, Rh, Ir and NiAl, derived from measurements (three are those of functionals that match molecular beams, one of them RPBE), the mean absolute error was 0.41 eV (46% of the mean size) in rev-vdW-DF2, 0.50 (55%) in r²SCAN+rVV10, 0.35 (39%) in optB88-vdW and 0.16 (18%) in RPBE. On average rev-vdW-DF2 put the 7 from the gas 0.56 eV (77%) too low, the 5 splittings on the surface 0.29 eV (31%) too low and the 3 recombinations 0.28 eV (22%) too high. In rev-vdW-DF2, 29 differences between them of over 0.2 eV (0.87 on average) were 58% off, and 86% had the right sign. So rev-vdW-DF2 missed our pass mark (0.2 eV and 25%, with differences under 50% off and 85% right in sign). RPBE met it. Trends between faces are barely tested. No measured case had a halogen, a precursor or a large ligand, or was on Mo or a silicide.", "In all 26 whole reactions that were checked against tabulated enthalpies (of metal halides, carbonyls and RuO₄), all four methods put the way from the gaseous precursor to the film too far uphill, by a mean 1.6 to 1.9 eV a molecule (47% to 57% of the mean size). Their spread doesn't show this error, and how it's shared among the steps is unknown.", "A random 162 steps were searched again on PET-MAD alone, about three times as hard and from another seed. In rev-vdW-DF2 its top was over 0.1 eV lower (about 14% of a typical barrier) in 24, and that much higher in 11. Only 10 of the lower ones were converged saddles that lead to the products, and those were at most 0.5 eV lower.", "As a test of the program alone, VASP made r²SCAN+rVV10 single points on the same structures for 1099 steps of smaller fragments without spin. Its barriers differed from our DFT code's by a mean 0.004 eV (0.6% of their mean size), and by at most 0.03."], "outcome": "The top is a saddle that was converged on DFT's forces, with a negative curvature along its mode. DFT relaxations from its two sides gave the structures before and after it. Those could stop at 0.05 eV/Å, so either may be a shelf and no true minimum.", "top_above_the_reactants_eV": {"rev-vdW-DF2": 0.18, "r²SCAN+rVV10": 0.11, "optB88-vdW": 0.22, "RPBE": 0.35, "range": "0.24 eV, 112% of their mean size (0.11 eV without RPBE)"}, "reaction_energy_eV": {"rev-vdW-DF2": 0.14, "r²SCAN+rVV10": 0.11, "optB88-vdW": 0.18, "RPBE": 0.23, "range": "0.12 eV, 73% of their mean size (0.07 eV without RPBE)", "signs": "agree"}, "rates": {"about": "By transition-state theory, at kT/h over the highest in free energy of the top and the two sides, with no tunnelling, diffusion or count of equivalent paths. Where two fragments meet, a constant is per site, and is to be multiplied by both coverages. The adsorbate's atoms vibrate harmonically on a rigid slab, with imaginary modes and those under 50 cm⁻¹ raised to that, which understates the entropy of what is loosely bound.", "°C": [200, 300, 400], "forward": {"rev-vdW-DF2_zero_point_change_to_the_top_eV": -0.03, "rev-vdW-DF2_prefactor_over_the_top_at_300_°C_per_s": "8.7e+11", "log10_rate_constant_per_s": {"rev-vdW-DF2": [10.3, 10.6, 10.8], "r²SCAN+rVV10": [11.1, 11.3, 11.4], "optB88-vdW": [9.9, 10.2, 10.5], "RPBE": [8.5, 9.2, 9.6], "range": [2.6, 2.1, 1.8], "range_without_RPBE": [1.2, 1.1, 0.9]}}, "backward": {"rev-vdW-DF2_zero_point_change_to_the_top_eV": -0.01, "rev-vdW-DF2_prefactor_over_the_top_at_300_°C_per_s": "1.4e+12", "log10_rate_constant_per_s": {"rev-vdW-DF2": [11.8, 11.8, 11.9], "r²SCAN+rVV10": [12.2, 12.2, 12.2], "optB88-vdW": [11.7, 11.8, 11.8], "RPBE": [11.0, 11.2, 11.3], "range": [1.2, 1.0, 0.9], "range_without_RPBE": [0.5, 0.4, 0.4]}}}, "in_rev-vdW-DF2": {"apart": {"Rh(CO)2*": "Rh to 4 Rh; C to 1 Rh (×2)", "Rh(CO)*": "Rh to 4 Rh; C to 2 Rh", "CO*": "C to 2 Rh"}, "along_the_path": {"before": {"eV_against_the_top_on_the_structures_mesh": -0.08, "parting_Rh1–O5_Å": 2.26, "bonded": "Rh to 4 Rh; C to 2 Rh (×2)"}, "top": {"eV_against_the_top_on_the_structures_mesh": 0.0, "parting_Rh1–O5_Å": 3.03, "bonded": "Rh to 4 Rh; C to 2 Rh (×2)"}, "after": {"eV_against_the_top_on_the_structures_mesh": -0.02, "parting_Rh1–O5_Å": 3.88, "bonded": "Rh to 4 Rh; C to 2 Rh (×2)"}}, "at_the_top": {"bonds_to_the_slab_Å": {"Rh1–Rh(s)": [2.55, 2.55, 2.7, 2.7], "C2–Rh(s)": [2.09, 2.09], "C4–Rh(s)": [2.01, 2.01]}, "own_bonds_Å": {"Rh1–C2": 2.0, "C2–O3": 1.2, "C4–O5": 1.19}, "bader_charge_e": -0.51, "bader_charges_e": {"Rh1": 0.18, "C2": 0.69, "O3": -1.06, "C4": 0.78, "O5": -1.09}, "work_function_eV": {"clean": 5.37, "with_it": 5.55}, "d_band_centre_of_the_bonded_atoms_when_clean_eV": -1.69, "largest_move_of_a_slab_atom_Å": 0.12, "wavenumbers_cm-1": "49i 89 110 142 150 171 179 285 322 324 339 358 431 1650 1733", "structure_Å": "Rh1 0.00 0.00 1.81; C2 0.00 1.99 1.63; O3 0.00 2.77 2.55; C4 0.00 -3.34 1.49; O5 0.00 -2.93 2.61; Rh(s) 1.40 -1.14 0.00; Rh(s) 1.37 1.58 0.11; Rh(s) -1.40 -1.14 0.00; Rh(s) -1.37 1.58 0.11; Rh(s) 1.34 -3.82 0.08; Rh(s) -1.34 -3.82 0.08"}}, "run_times": ["a search for a fragment's poses with the learned potential PET-MAD (85 atoms): 654 s on 16 vCPUs (Intel Xeon).", "a search for a step's saddles with the learned potential PET-MAD (85 atoms): 1,160 s on 16 vCPUs (Intel Xeon).", "rev-vdW-DF2 search for a saddle and its ends in our DFT code, with the learned potential PET-MAD choosing the steps, 2 runs (85 atoms): 345 to 2,119 s each on 16 vCPUs (Intel Xeon).", "rev-vdW-DF2 relaxation of a slab in our DFT code (80 atoms): 67 s on 16 vCPUs (Intel Xeon).", "rev-vdW-DF2 single point on a slab in our DFT code, with a search for lower electronic states, 3 runs (80 to 85 atoms): 36 to 894 s each on 16 vCPUs (AMD EPYC, Intel Xeon).", "r²SCAN+rVV10 single point on a slab in our DFT code, with a search for lower electronic states, 2 runs (80 to 85 atoms): 157 to 207 s each on 16 vCPUs (AMD EPYC).", "optB88-vdW single point on a slab in our DFT code, with a search for lower electronic states, 2 runs (80 to 85 atoms): 114 to 129 s each on 16 vCPUs (Intel Xeon).", "RPBE single point on a slab in our DFT code, with a search for lower electronic states, 2 runs (80 to 85 atoms): 56 to 153 s each on 16 vCPUs (AMD EPYC, Intel Xeon).", "searches for saddles and their ends with a learned potential, and not DFT (85 atoms): 18 s on one shared H100.", "rev-vdW-DF2 force constants of an adsorbate by finite differences in our DFT code (85 atoms): 713 s on 16 vCPUs (Intel Xeon)."]}